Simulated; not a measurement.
{"formula": "Ti3Fe5As4", "space_group": "Pm", "property": "orbital make-up of the electronic states", "method": {"name": "r²SCAN, with Löwdin's projections of the states", "program": "our DFT code", "known_error": "In our tests on 61 crystals, our DFT code and VASP agreed within 0.05 eV on a centre and 1 point on a share nine times in ten, but another choice of orbitals often changes a share by 10 to 60% of itself, and typically moves a centre by 0.1 eV, or by 0.3 for an early metal's d and 0.7 for a metal's p."}, "notes": ["Our DFT code projects the states on free atoms' orbitals, made orthogonal by Löwdin's method, and our own script averages over energy, so counts and shares are approximate.", "A shell's centre is the mean energy of the middle 80% of its filled states, over all its element's atoms, and its marks are the means around their 10% and 90% points. Its count includes its share of the bonds, so a formally empty shell has one too.", "Energies are from the Fermi level, and states are counted down to −12 eV, or −17 for Ti 3d, As 4s and As 4p. A shell may have gaps between its marks, so its centre is a mean and needn't be a level. Weight in a distant band can pull a mark far out, and the centre too.", "Densities of states are of both spins, and are converged to about 5%, except beside narrow peaks and in dips. Those at the Fermi level are averaged over about 0.1 eV, so beside a steep edge they take in its tail.", "The rest of the states lies in shells that aren't named, such as most elements' outer s, or in no orbital, as between the atoms. Most metals' empty p shells aren't projected on, so their neighbours' counts and shares take in part of that weight.", "The remaining notes are on the crystal's structure and ground state.", "r²SCAN puts the magnetic metals Cr, Fe and Co too low in energy beside many of their compounds, so one that has been made can seem unstable, most of all where that element is among its competing phases.", "In square sheets of Fe in tetrahedra, r²SCAN gives moments that are too large, and often a gap. Real crystals with such sheets are mostly metals, with smaller moments or, as in FeSe and LiFeAs, no magnetic order.", "r²SCAN can give a metal moments that are too large, or that the real one lacks, and can choose the wrong order."], "caution": "The crystal's structure or ground state is in some doubt; see the notes after the results.", "structure": {"cell": {"a": 6.298, "b": 3.553, "c": 7.536, "beta": 89.87}, "sites": [["Ti", "1a", 0, 0, 0], ["Ti", "1a", 0.4975, 0, 0.1637], ["Ti", "1b", 0.0931, 0.5, 0.6639], ["Fe", "1a", 0.412, 0, 0.7745], ["Fe", "1a", 0.9105, 0, 0.3932], ["Fe", "1b", 0.1722, 0.5, 0.2802], ["Fe", "1b", 0.6167, 0.5, 0.4885], ["Fe", "1b", 0.6738, 0.5, 0.8847], ["As", "1a", 0.3091, 0, 0.4679], ["As", "1a", 0.7943, 0, 0.6972], ["As", "1b", 0.2958, 0.5, 0.9746], ["As", "1b", 0.7963, 0.5, 0.1899]], "relaxed_in": "r²SCAN", "starting_structure": "a guess, made by putting other elements into another crystal's structure, and relaxing or resizing it with learned potentials"}, "values": {"filled_shells": {"Ti 3d": {"electrons_per_atom": 3.1, "centre_eV": -2.37, "lower_mark_eV": -6.4, "upper_mark_eV": -0.4}, "Fe 3d": {"electrons_per_atom": 6.8, "centre_eV": -3.04, "lower_mark_eV": -5.2, "upper_mark_eV": -1.1}, "As 4s": {"electrons_per_atom": 1.6, "centre_eV": -12.85, "lower_mark_eV": -13.7, "upper_mark_eV": -9.6}, "As 4p": {"electrons_per_atom": 4.0, "centre_eV": -5.06, "lower_mark_eV": -7.0, "upper_mark_eV": -2.2}}, "states_at_the_fermi_level_per_eV_per_atom": 0.43, "mean_states_per_eV_per_atom_in_ranges_from_the_fermi_level": {"−1.5 to 0 eV": 0.55, "−0.3 to 0 eV": 0.39, "0 to 0.3 eV": 0.6, "0 to 1.5 eV": 1.09}, "shares_at_the_fermi_level_percent": {"Fe 3d": 47, "Ti 3d": 41, "As 4p": 5, "As 4s": 1, "the rest": 7}, "states_at_the_fermi_level_per_eV_per_atom_of_its_element": {"Ti 3d": 0.69, "Fe 3d": 0.48, "As 4s": 0.007, "As 4p": 0.058}}, "ground_state": {"method": "r²SCAN", "program": "our DFT code", "energy_above_hull_meV_per_atom": 58, "magnetic_order": "antiferromagnetic", "kind_of_order_is_decided_in_this_method": false}, "notes_on_the_results": {"notes": ["Within 1.5 eV of the Fermi level the density of states, per eV and atom and averaged over about 0.1 eV, is highest (1.40) at the upper end of that range. Within 1.5 eV of the Fermi level it is lowest (0.38) at −0.15 eV.", "The remaining notes are on the crystal's structure and ground state.", "The magnetic order is undecided, since the lowest states are too close to rank with confidence.", "Against the structure on which the magnetic orders were first compared, the lowest one's relaxation shifts atoms by up to 0.10 Å."]}, "run_times": {"this_property": ["Our DFT code, r²SCAN single point with density of states (24 atoms, 180 k-points, 1,045-point k-mesh for the density of states, spin-polarised): 6.2 min on 16 vCPUs (AMD EPYC)."]}}